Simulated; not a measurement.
{"formula": "GaSe", "space_group": "P-6m2", "property": "Pockels effect", "method": {"name": "r²SCAN perturbation theory for χ⁽²⁾, the Raman tensors and the Born charges, and r²SCAN+rVV10 finite displacements for the vibrations at Γ, in a clamped cell at 0 K and at low optical frequency", "program": "The DFT code, with our own scripts for combining those by Veithen, Gonze and Ghosez's formula", "known_error": "In our tests on three crystals whose gaps in r²SCAN are under 1.5 eV, CdSe's r was 0.9 times the measured one, GaAs's 1.4 times, and CuCl's had the wrong sign."}, "notes": ["r is in Voigt's notation, with x along a and z along c. Symmetry gives the entries that aren't listed, and all change sign in the inverted crystal.", "Each largest value is over all polarisations of the light and directions of the field. The field's sense, which isn't given, is the one that makes r positive, and its parts' signs follow that.", "A field E changes the refractive index n by −n³rE/2.", "The remaining notes are on the crystal's structure and ground state.", "The gap in r²SCAN+rVV10 is typically 20 to 30% too narrow, by our tests."], "caution": "Some of these results are doubtful; see the notes after them.", "values": {"largest_r_pm_per_V": 2.17, "largest_n3r_pm_per_V": 43.9, "largest_n3r_over_the_permittivity_along_the_field_pm_per_V": 4.22, "of_the_largest_r": {"light_polarised": "along a", "field": "at θ = 90° from z and φ = 90° from x", "electrons_part_pm_per_V": 2.21, "ions_part_pm_per_V": -0.04, "clamped_permittivity_along_the_field": 10.4, "vibrations_that_give_most": [{"frequency_cm-1": 19, "part_pm_per_V": 0.06, "kinetic_energy": "52% on Se and 48% on Ga"}, {"frequency_cm-1": 214, "part_pm_per_V": -0.05, "kinetic_energy": "52% on Ga and 48% on Se"}, {"frequency_cm-1": 213, "part_pm_per_V": -0.05, "kinetic_energy": "53% on Ga and 47% on Se"}]}, "r_pm_per_V": {"r22": 2.17}, "electrons_parts_pm_per_V": {"r22": 2.21}, "ions_parts_pm_per_V": {"r22": -0.04}, "refractive_indices_for_light_polarised": {"across c": 2.724, "along c": 2.392}}, "measured": ["Measured: refractive index 2.993 (at 630 nm, in the basal plane, quoted from Abdullaev 1975).", "Measured: refractive index 2.506 (at 1000 nm, along c, Mueller-matrix imaging ellipsometry)."], "structure": {"cell": {"a": 3.755, "c": 16.064}, "sites": [["Ga", "2g", 0, 0, 0.0757], ["Ga", "2h", "1/3", "2/3", 0.4243], ["Se", "2g", 0, 0, 0.3523], ["Se", "2i", "2/3", "1/3", 0.1477]], "relaxed_in": "r²SCAN+rVV10", "starting_structure": "a measured one from the Crystallography Open Database"}, "ground_state": {"method": "r²SCAN+rVV10", "program": "dft", "energy_above_hull_meV_per_atom": 0, "magnetic_order": "none"}, "notes_on_the_results": {"notes": ["The electrons' response keeps r²SCAN's own gap, which is about 1.5 eV on its k-mesh, though a mesh can miss the band edges. The cell is clamped, as above its acoustic resonances, so the part that a piezoelectric strain adds is left out.", "The product n³r is largest for about the same light and field as r.", "The ratio of n³r to the clamped permittivity along the field is largest for about the same light and field as r.", "The k-points, the basis and the real-space grids leave an error of up to about 8% of the largest entry of χ⁽²⁾ or of the Raman tensors. That is the program's own bound, whose part from the k-points was 2 to 25 times the true error in our tests."]}, "run_times": {"this_property": ["r²SCAN DFPT Raman tensors and χ⁽²⁾ with their ground state (8 atoms, 72 k-points, 784-point k-mesh for the field's response in a reduced basis): 49 min on 16 vCPUs (AMD EPYC).", "r²SCAN+rVV10 finite-difference Γ-point phonons with their ground state (8 atoms, 128 k-points): 60 s on 16 vCPUs (AMD EPYC).", "r²SCAN DFPT permittivity and Born charges with their ground state (8 atoms, 128 k-points, 784-point k-mesh for the field's response in a reduced basis): 3.6 min on 16 vCPUs (Intel Xeon).", "Together these used 14 vCPU-hours."]}}